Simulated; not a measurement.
{"formula": "Ta2RhIrGe2", "space_group": "Pm", "property": "electric field gradients and quadrupole couplings", "method": {"name": "r²SCAN", "program": "dft", "known_error": "These runs use's own PAW data, which differ from the ground state's."}, "notes": ["The gradients are for atoms at rest. Vzz is the tensor's principal value of largest size. A coupling is the size of eQVzz/h, for the isotope's tabulated quadrupole moment Q (Stone, IAEA, INDC(NDS)-0833, 2021). A site's number counts its element's sites in the structure's order.", "Spin–orbit coupling is left out, which can move the gradients at and beside Ta and Ir. In our tests it moved some heavy elements' by next to nothing, and Bi's in Bi₂Se₃ by over half.", "The remaining notes are on the crystal's structure and ground state.", "In an intermetallic compound, boride, carbide or silicide of a transition metal, the gap in r²SCAN can be too wide as well as too narrow."], "caution": "Some of these results are doubtful; see the notes after them.", "structure": {"cell": {"a": 7.299, "b": 4.214, "c": 13.975, "beta": 100.02}, "sites": [["Ta", "1a", 0, 0, 0], ["Ta", "1a", 0.2488, 0, 0.7499], ["Ta", "1a", 0.4988, 0, 0.5003], ["Ta", "1a", 0.7496, 0, 0.2487], ["Ta", "1b", 0.0012, 0.5, 0.5005], ["Ta", "1b", 0.2493, 0.5, 0.2486], ["Ta", "1b", 0.5, 0.5, 0.0006], ["Ta", "1b", 0.7513, 0.5, 0.7507], ["Rh", "1a", 0.1871, 0, 0.5628], ["Rh", "1a", 0.6875, 0, 0.0616], ["Rh", "1a", 0.9376, 0, 0.8131], ["Rh", "1b", 0.1867, 0.5, 0.0616], ["Ir", "1a", 0.4373, 0, 0.3122], ["Ir", "1b", 0.4376, 0.5, 0.8129], ["Ir", "1b", 0.6879, 0.5, 0.5627], ["Ir", "1b", 0.9373, 0.5, 0.3124], ["Ge", "1a", 0.1252, 0, 0.3758], ["Ge", "1a", 0.3742, 0, 0.1232], ["Ge", "1a", 0.6269, 0, 0.8757], ["Ge", "1a", 0.8771, 0, 0.6262], ["Ge", "1b", 0.1231, 0.5, 0.8753], ["Ge", "1b", 0.3729, 0.5, 0.6247], ["Ge", "1b", 0.6247, 0.5, 0.3749], ["Ge", "1b", 0.8743, 0.5, 0.1233]], "relaxed_in": "r²SCAN", "starting_structure": "a calculated one from the Open Quantum Materials Database"}, "values": {"sites": {"Ta1": {"Vzz_1e21_V_per_m2": 0.197, "asymmetry": 0.3, "isotope": "181Ta", "quadrupole_coupling_size_MHz": 15.1, "highest_NQR_line_MHz": 3.2}, "Ta2": {"Vzz_1e21_V_per_m2": 3.35, "asymmetry": 0.92, "isotope": "181Ta", "quadrupole_coupling_size_MHz": 257, "highest_NQR_line_MHz": 49.9}, "Ta3": {"Vzz_1e21_V_per_m2": 3.23, "asymmetry": 0.01, "isotope": "181Ta", "quadrupole_coupling_size_MHz": 247, "highest_NQR_line_MHz": 53.0}, "Ta4": {"Vzz_1e21_V_per_m2": 3.18, "asymmetry": 0.02, "isotope": "181Ta", "quadrupole_coupling_size_MHz": 244, "highest_NQR_line_MHz": 52.2}, "Ta5": {"Vzz_1e21_V_per_m2": 3.39, "asymmetry": 0.9, "isotope": "181Ta", "quadrupole_coupling_size_MHz": 259, "highest_NQR_line_MHz": 50.7}, "Ta6": {"Vzz_1e21_V_per_m2": 3.15, "asymmetry": 0.0, "isotope": "181Ta", "quadrupole_coupling_size_MHz": 241, "highest_NQR_line_MHz": 51.7}, "Ta7": {"Vzz_1e21_V_per_m2": -3.13, "asymmetry": 0.02, "isotope": "181Ta", "quadrupole_coupling_size_MHz": 240, "highest_NQR_line_MHz": 51.5}, "Ta8": {"Vzz_1e21_V_per_m2": 3.33, "asymmetry": 0.95, "isotope": "181Ta", "quadrupole_coupling_size_MHz": 256, "highest_NQR_line_MHz": 49.4}, "Rh1": {"Vzz_1e21_V_per_m2": 0.25, "asymmetry": 0.43}, "Rh2": {"Vzz_1e21_V_per_m2": -0.52, "asymmetry": 0.33}, "Rh3": {"Vzz_1e21_V_per_m2": 0.22, "asymmetry": 0.6}, "Rh4": {"Vzz_1e21_V_per_m2": -0.37, "asymmetry": 0.49}, "Ir1": {"Vzz_1e21_V_per_m2": 1.07, "asymmetry": 0.46, "Vzz_axis": "along its bonds to Ge and Ta", "isotope": "191Ir", "quadrupole_coupling_size_MHz": 21.2, "highest_NQR_line_MHz": 11.0}, "Ir2": {"Vzz_1e21_V_per_m2": -0.56, "asymmetry": 0.7, "Vzz_axis": "at 50° to its shortest bond (to Ta)", "isotope": "191Ir", "quadrupole_coupling_size_MHz": 11.0, "highest_NQR_line_MHz": 5.94}, "Ir3": {"Vzz_1e21_V_per_m2": -0.68, "asymmetry": 0.2, "Vzz_axis": "at 40° to its shortest bond (to Ta)", "isotope": "191Ir", "quadrupole_coupling_size_MHz": 13.5, "highest_NQR_line_MHz": 6.8}, "Ir4": {"Vzz_1e21_V_per_m2": 1.03, "asymmetry": 0.45, "Vzz_axis": "along its bonds to Ge and Ta", "isotope": "191Ir", "quadrupole_coupling_size_MHz": 20.4, "highest_NQR_line_MHz": 10.5}, "Ge1": {"Vzz_1e21_V_per_m2": -0.89, "asymmetry": 0.01, "isotope": "73Ge", "quadrupole_coupling_size_MHz": 4.23, "highest_NQR_line_MHz": 0.706}, "Ge2": {"Vzz_1e21_V_per_m2": 1.06, "asymmetry": 0.06, "isotope": "73Ge", "quadrupole_coupling_size_MHz": 5.04, "highest_NQR_line_MHz": 0.839}, "Ge3": {"Vzz_1e21_V_per_m2": -1.16, "asymmetry": 0.93, "isotope": "73Ge", "quadrupole_coupling_size_MHz": 5.49, "highest_NQR_line_MHz": 0.848}, "Ge4": {"Vzz_1e21_V_per_m2": -1.02, "asymmetry": 1.0, "isotope": "73Ge", "quadrupole_coupling_size_MHz": 4.84, "highest_NQR_line_MHz": 0.738}, "Ge5": {"Vzz_1e21_V_per_m2": 1.14, "asymmetry": 0.16, "isotope": "73Ge", "quadrupole_coupling_size_MHz": 5.42, "highest_NQR_line_MHz": 0.901}, "Ge6": {"Vzz_1e21_V_per_m2": -1.08, "asymmetry": 0.91, "isotope": "73Ge", "quadrupole_coupling_size_MHz": 5.14, "highest_NQR_line_MHz": 0.797}, "Ge7": {"Vzz_1e21_V_per_m2": 0.115, "asymmetry": 0.28, "isotope": "73Ge", "quadrupole_coupling_size_MHz": 0.545, "highest_NQR_line_MHz": 0.09}, "Ge8": {"Vzz_1e21_V_per_m2": 1.16, "asymmetry": 0.03, "isotope": "73Ge", "quadrupole_coupling_size_MHz": 5.49, "highest_NQR_line_MHz": 0.914}}}, "ground_state": {"method": "r²SCAN", "program": "dft", "energy_above_hull_meV_per_atom": 0, "magnetic_order": "none"}, "notes_on_the_results": {"notes": ["By Löwdin's projections in the DFT code, Ir1's d orbitals hold 7.93 electrons, and dxy + dx²−y² − (dxz + dyz)/2 − dz² is 0.00, with z along the axis of Vzz; Ir3's d orbitals hold 7.93 electrons, and dxy + dx²−y² − (dxz + dyz)/2 − dz² is 0.00, with z along the axis of Vzz; Ir4's d orbitals hold 7.93 electrons, and dxy + dx²−y² − (dxz + dyz)/2 − dz² is +0.01, with z along the axis of Vzz. These counts move charge from anions to cations, so they compare only between sites with like neighbours, and to about 0.03 electron. A positive imbalance makes Vzz more positive, but uneven p orbitals, which aren't counted, often outweigh it.", "The gradient at Ir1, Ir2, Ir3 and Ir4 is less sure than the known error says.", "Where the asymmetry is near 1, Vzz's sign and axis say little."]}, "run_times": {"this_property": ["r²SCAN single point with electric field gradients (24 atoms, 100 k-points): 5.4 min on 4 vCPUs (Intel Xeon).", "r²SCAN single point (24 atoms, 100 k-points): 49 s on 16 vCPUs (AMD EPYC).", "Together these used 35 vCPU-minutes."]}}